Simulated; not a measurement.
{"film": "amorphous InGaZnO₄ (cooled at 270 K/ps)", "defect": "one N in place of an O", "series": "N atoms in place of O in amorphous InGaZnO₄ (cooled at 270 K/ps), from site to site", "method": "Plane-wave PAW DFT in our DFT code, at the one k-point (¼, ¼, ¼) and at the film's own fixed lattice. r²SCAN found the structures, with the middle of a smooth cutoff at 330 eV in the searches and then at 540 eV. HSE06, DD-PBE0 and HISS are single points at those structures, at 510 eV. DD-PBE0 has 1/ε∞ = 0.279 of exact exchange, by the film's calculated ε∞, and HISS is a double range-separated hybrid. An even number of electrons was relaxed without spin, and then tested for a lower magnetic state in r²SCAN, but not in the hybrids. \"HSE06, relaxed\" is no single point, but has each structure converged again in HSE06. At each charge DFT relaxed starting structures about the site. Where a first round of those gave a form of the wanted sort, with an even number of electrons, a learned potential proposed more. The lowest form of that sort was taken, which needn't be the lowest in the cell. Where hops were searched, it then settled, step by step, into any lower minimum that it reaches with its charge kept, either over less than 0.2 eV or, if that minimum is no hop away, by a way no higher than its lowest hop. The film wasn't annealed about it. At −1 it's the ion N³⁻ at the chosen O's site, or within 2.5 Å of it. At 0 that N has one hole, and at +1 it's bonded to a neighbouring O, wherever the two then lie. A lone N with two holes, or one that is bonded to several O, wasn't searched. A single hole counts as trapped if two atoms have at least 0.45 of its spin in r²SCAN, by Hirshfeld's moments. r²SCAN tends to spread a hole, and to distort the film too little about it. It may find none where a hybrid would, and the hybrids' single points may bind one too weakly. That, or a missed form, would make the correlation energy U too low. A formation energy has the Fermi level at the same method's conduction edge, counts N from ½N₂ and O from ½O₂ at rest, and has Kumagai and Oba's correction for a charge's images. A level (q/q′) is the Fermi level at which those charges' lowest forms tie. Unless they say otherwise, levels are counted from the same method's conduction edge in the perfect cell, with its atoms at rest, so a positive one is in the band. The valence edge is that cell's highest filled level, and a level under it means that the holes would rather be in the band. Two charges' forms may lie at different places, and what is calculated from both then includes the energy of that move. The edges are from a 2×2×2 mesh through Γ. Electrons that spread over more than a quarter of the atoms are the band's, and give no value. Atoms' charges and spins, lengths and harmonic wavenumbers are r²SCAN's, the last with all but the defect's own atoms held. A free energy adds the ideal gases, those atoms' modes and an O₂'s spin states, less the chosen O's three modes for each O of the film that those atoms include or replace, and no other change in the film's vibrations or edges. To see whether the glass itself had relaxed, each of r²SCAN's forms was undone and relaxed, which can miss a gain. A form one hop away wasn't, and may include one. It's the end of a hop that was recorded, and others may end lower. In, Ga and Zn count as bonded to O, F or N within 2.65, 2.35 and 2.5 Å, and to Cl within 0.35 more. Two anions are bonded within 2.1 Å, or 2.3 with Cl. A metal's count of O leaves out an added O₂. Its bond to O is broken or made if it passes that length by 0.15 Å on both sides. Coordinates are in Å from the middle of the defect's anions, or from the O that has most of a lone hole, as are a form's distances to the chosen site and to other forms. The film's change leaves out any atom that is added or taken out, with its bonds.", "film's_making": "The film is modelled by 8 cubic, periodic and stoichiometric cells of 168 atoms, with no surface and no hydrogen of their own. A learned potential cooled each from a melt, at 270 K/ps from 1,900 to 700 K, at no pressure. r²SCAN relaxed the cells to zero pressure, though a cube keeps a shear stress of about 1 GPa, and aged them: it put a vacancy (neutral, and +2) or a proton at each O, or a hydride beside each metal atom, relaxed, undid that and relaxed again, and kept any form that was over 0.04 eV lower with no O–O or metal–metal bond. A wider search can still find lower ones. A sputtered or ALD film isn't made so, and its structure may differ.", "known_errors": "At 30 sites of ten such defects in three compositions, r²SCAN's search was repeated with up to twice the starts and other random shakes. Of their 55 forms, 51 kept their energy within 0.05 eV. The other four differed by 0.3 to 0.5 eV (20 to 35% of r²SCAN's mean gap), two each way, so a search can miss a lower form. In cells four times as large, relaxed again in r²SCAN at the lower cutoff and with no new search, 55 formation energies moved by 0.13 eV, and 39 levels by 0.12 (root mean squares; both about 9% of that gap). Those of charged added O, of two holes and of two trapped electrons moved by up to 0.5. At the same structures, 16 r²SCAN levels differed in VASP by 0.04 eV, and 47 formation energies by 0.08 (root mean squares; 3 and 6% of that gap). From each method's conduction edge, 27 two-electron levels of added O, and of N, F or Cl in an O's place, lay on average 0.60 eV higher in r²SCAN than in the RPA with G₀W₀'s edge, and 0.42 higher in HSE06 (20 and 14% of G₀W₀'s gap). DD-PBE0's and HISS's differed from the RPA's by 2 and 4% of it (root mean squares).", "lab_check": "No energy or level of this defect in an amorphous film was compared with a measurement, so those and their trends with composition are unchecked. In crystals, the enthalpies of making Zn₃N₂, GaN and InN from their metals' oxides and N₂, with O₂ given off, were compared with measured ones, at 298 K and with r²SCAN's harmonic modes. HSE06's were 8% too low (0.39 eV for each N; a root mean square), which misses our bar of 0.2 eV, DD-PBE0's 8%, r²SCAN's 6% and HISS's 3%. HSE06's changes between metals were off by 22% of the measured changes, within our bar of 50%. In crystalline ZnO, the (0/−1) level's depth under the conduction edge was compared with a measured optical threshold. HSE06's was 45% too shallow (0.95 eV), which misses our bar of 0.3 eV, r²SCAN's 72%, DD-PBE0's 30% and HISS's 27%, though a threshold can overstate a level's depth. There HSE06 puts most of the neutral form's hole on N, as is observed. The level's change between oxides is unchecked. HSE06's gap of amorphous InGaZnO₄ is 21% under measured ones, and DD-PBE0's and HISS's are 8 to 9% over.", "cell": {"atoms": "In24 Ga24 Zn24 O96", "side_Å": 13.01, "film's_density_g/cm³": 5.75}, "site": "cell 3, site 101 (In2Ga), an O that was chosen at random, apart from its cell's others", "that_O_in_the_perfect_film": {"its_metals_(and_how_many_O_each_has)": "Ga at 1.82 Å (4 O), In at 2.13 Å (5 O), In at 2.18 Å (5 O)", "Bader_charge_e": -1.31, "electron's_potential_energy_over_the_mean_at_O_eV": 0.07, "atoms_within_3.5_Å_of_it_xyz": "O 0.00 0.00 0.00; Ga -1.48 -0.40 0.99; In 0.99 1.74 -0.73; In 0.97 -1.86 0.59; O -1.11 -2.30 1.11; O 0.50 2.75 1.08; O 1.47 -1.02 2.42; O -1.59 0.67 2.49; O -3.03 -0.74 0.13; O 2.68 0.82 -1.40; O 1.99 -2.17 -1.15; Ga -0.62 2.32 2.48"}, "cell's_gap_eV": {"r²SCAN": 1.24, "HSE06": 2.32, "DD-PBE0": 3.29, "HISS": 3.19, "HSE06, relaxed": 2.4}, "calculated_static_permittivity_in_the_correction": 12.3, "charges": [{"charge": "+1", "starting_structures": "31, of which 2 shared their charge with a band, or had no bond to hold it", "it_is": "N bonded to an O", "bonds": ["O–N at 1.560 Å"], "its_anions": [{"atom": "O", "its_metals_(and_how_many_O_each_has)": "Ga at 1.91 Å (4 O), In at 2.19 Å (5 O)", "Bader_charge_e": -0.95}, {"atom": "N", "its_metals_(and_how_many_O_each_has)": "Ga at 1.90 Å (3 O), In at 2.20 Å (4 O), In at 2.26 Å (5 O)", "Bader_charge_e": -0.89}], "from_the_chosen_site_Å": 1.31, "film's_change": {"furthest_move": "O by 1.16 Å", "move_over_0.5_Å": "3 O and 1 Zn", "bonds_broken": "1 In–O, 1 Ga–O and 1 Zn–O", "bonds_made": "2 In–O and 1 Zn–O"}, "atoms_within_3.5_Å_xyz": "O 0.37 -0.08 0.68; N -0.37 0.08 -0.68; In 0.43 -2.01 -0.34; Ga -2.08 -0.37 0.00; Ga 0.97 0.96 2.17; In 0.40 1.85 -1.74; O -2.34 0.79 1.44; O -1.74 -2.28 0.12; O -0.20 2.88 0.08; Ga -1.41 2.46 1.40; O 1.91 -2.28 1.45; O 2.73 1.03 1.68; O 1.40 -2.19 -2.14; O 1.97 0.89 -2.64", "its_own_atoms'_wavenumbers_cm⁻¹": [792, 681, 444, 419, 299, 160], "formation_energy_eV": {"r²SCAN": 5.32, "HSE06": 5.48, "DD-PBE0": 5.93, "HISS": 6.08, "HSE06, relaxed": 5.51}, "of_which_the_images'_correction_in_r²SCAN_eV": 0.09, "to_add_for_a_free_energy_eV": {"against": "1 bar of N₂ and 0.2 bar of O₂"}}, {"charge": "0", "starting_structures": "6, of which 1 shared their charge with a band, or had no bond to hold it", "its_anions": [{"atom": "N", "its_metals_(and_how_many_O_each_has)": "Ga at 1.90 Å (3 O), In at 2.16 Å (4 O), In at 2.21 Å (4 O)", "Bader_charge_e": -1.12, "spin": 0.84}], "atoms_with_at_least_0.1_of_the_hole's_spin": [{"atom": "N", "its_metals_(and_how_many_O_each_has)": "Ga at 1.90 Å (3 O), In at 2.16 Å (4 O), In at 2.21 Å (4 O)", "Bader_charge_e": -1.12, "spin": 0.84, "is_the_defect's_own_atom": true}], "from_the_chosen_site_Å": 0.11, "film's_change": {"furthest_move": "Zn by 0.68 Å", "move_over_0.5_Å": "1 Zn", "bonds_broken": "1 Zn–O", "bonds_made": "1 Zn–O"}, "atoms_within_3.5_Å_xyz": "N 0.00 0.00 0.00; Ga -1.56 -0.45 0.98; In 0.99 1.78 -0.73; In 0.89 -1.95 0.57; O -1.21 -2.37 1.10; O 1.29 -1.05 2.42; O 0.44 2.75 1.09; O -1.69 0.65 2.46; O -3.04 -0.81 0.03; O 1.88 -2.22 -1.21; O 2.83 0.84 -1.12; Ga -0.71 2.29 2.45", "formation_energy_eV": {"r²SCAN": 4.46, "HSE06": 4.51, "DD-PBE0": 4.51, "HISS": 4.58, "HSE06, relaxed": 4.51}}, {"charge": "−1", "starting_structures": "25", "it_is": "a nitride ion", "its_anions": [{"atom": "N", "its_metals_(and_how_many_O_each_has)": "Ga at 1.82 Å (3 O), In at 2.06 Å (4 O), In at 2.11 Å (4 O)", "Bader_charge_e": -1.56}], "from_the_chosen_site_Å": 0.16, "film's_change": {"furthest_move": "Zn by 0.70 Å", "move_over_0.5_Å": "1 Zn", "bonds_broken": "1 Zn–O", "bonds_made": "1 Zn–O"}, "atoms_within_3.5_Å_xyz": "N 0.00 0.00 0.00; Ga -1.46 -0.30 1.05; In 0.98 1.73 -0.53; In 0.94 -1.75 0.70; O -1.16 -2.27 1.30; O -1.62 0.73 2.62; O 0.52 2.86 1.26; O -3.08 -0.69 0.34; O 2.06 -2.21 -0.99; O 2.91 0.94 -0.92; O 1.56 -1.01 2.60", "its_own_atoms'_wavenumbers_cm⁻¹": [797, 560, 243], "highest_filled_Kohn–Sham_level,_where_it's_over_the_valence_edge_and_lies_at_the_defect,_from_the_conduction_edge_eV": {"r²SCAN": -0.39, "HSE06": -1.21, "DD-PBE0": -2.14, "HISS": -1.95, "HSE06, relaxed": -1.27}, "formation_energy_eV": {"r²SCAN": 4.26, "HSE06": 4.07, "DD-PBE0": 3.7, "HISS": 3.95, "HSE06, relaxed": 4.03}, "of_which_the_images'_correction_in_r²SCAN_eV": 0.12, "to_add_for_a_free_energy_eV": {"against": "1 bar of N₂ and 0.2 bar of O₂", "100 °C": -0.06}}], "between_the_charges'_forms_in_r²SCAN_Å": {"+1 and 0": 1.2, "+1 and −1": 1.4, "0 and −1": 0.2}, "levels_from_the_conduction_edge_eV": {"(+1/−1)": {"r²SCAN": -0.53, "HSE06": -0.7, "DD-PBE0": -1.12, "HISS": -1.07, "HSE06, relaxed": -0.74}, "(+1/0)": {"r²SCAN": -0.86, "HSE06": -0.97, "DD-PBE0": -1.42, "HISS": -1.5, "HSE06, relaxed": -1.0}, "(0/−1)": {"r²SCAN": -0.19, "HSE06": -0.44, "DD-PBE0": -0.81, "HISS": -0.63, "HSE06, relaxed": -0.48}}, "those_levels_over_the_valence_edge_eV": {"(+1/−1)": {"r²SCAN": 0.71, "HSE06": 1.62, "DD-PBE0": 2.18, "HISS": 2.12, "HSE06, relaxed": 1.66}, "(+1/0)": {"r²SCAN": 0.38, "HSE06": 1.35, "DD-PBE0": 1.87, "HISS": 1.68, "HSE06, relaxed": 1.4}, "(0/−1)": {"r²SCAN": 1.05, "HSE06": 1.89, "DD-PBE0": 2.48, "HISS": 2.55, "HSE06, relaxed": 1.93}}, "correlation_energy_U,_the_second_electron's_level_less_the_first's_eV": {"r²SCAN": 0.67, "HSE06": 0.54, "DD-PBE0": 0.61, "HISS": 0.87, "HSE06, relaxed": 0.53}, "stablest_of_these_charges_at_the_conduction_edge,_before_any_hop": {"r²SCAN": "−1", "HSE06": "−1", "DD-PBE0": "−1", "HISS": "−1", "HSE06, relaxed": "−1"}, "those_methods_agree_on_it": true, "formation_energy_of_this_site's_bare_vacancy,_before_any_settling_elsewhere,_by_charge_eV": {"+2": {"r²SCAN": 3.25, "HSE06": 3.46, "DD-PBE0": 4.33, "HISS": 4.49, "HSE06, relaxed": 3.53}, "0": {"r²SCAN": 3.43, "HSE06": 3.15, "DD-PBE0": 3.21, "HISS": 3.56}}, "energy_of_filling_it_from_½N₂,_with_electrons_at_the_conduction_edge_eV": {"from charge 0 to −1": {"r²SCAN": 0.84, "HSE06": 0.92, "DD-PBE0": 0.49, "HISS": 0.39}, "from charge +2 to −1": {"r²SCAN": 1.02, "HSE06": 0.61, "DD-PBE0": -0.63, "HISS": -0.55, "HSE06, relaxed": 0.5}}, "note_on_the_runs": "A run of rough relaxations has up to four, with the time of all and the steps of the longest.", "run_times": ["rough r²SCAN relaxations of a search, in our DFT code, 30 runs (168 atoms): 57 to 1,263 s each on 4 vCPUs (AMD EPYC, Intel Xeon).", "relaxations with a learned potential, and not DFT, 2 runs (168 atoms): 7 s each on one shared H100.", "r²SCAN relaxation and single point, in our DFT code, 7 runs (168 atoms): 241 to 545 s each on 8 vCPUs (AMD EPYC, Intel Xeon).", "single points in HSE06, DD-PBE0, HISS, with the search for lower states, in our DFT code, 3 runs (168 atoms): 51 to 93 s each on one H100.", "HSE06 relaxation and single point, in our DFT code, 3 runs (168 atoms): 28 to 44 s each on one H100.", "r²SCAN force constants by finite differences, in our DFT code, 3 runs (168 atoms): 227 to 933 s each on 8 vCPUs (AMD EPYC, Intel Xeon).", "the molecule N₂ in each method, with its modes, in our DFT code (2 atoms): 132 s on 8 vCPUs (AMD EPYC).", "the molecule O₂ in each method, in our DFT code (2 atoms): 69 s on one H200.", "rough r²SCAN relaxations of a search, in our DFT code (168 atoms): 48 s on 8 vCPUs (AMD EPYC).", "single points in HSE06, DD-PBE0, HISS, with the search for lower states, in our DFT code (168 atoms): 41 s on one H200.", "HSE06 relaxation and single point, in our DFT code (168 atoms): 22 s on one H200.", "single points in r²SCAN, HSE06, DD-PBE0, HISS, with the search for lower states, in our DFT code (168 atoms): 120 s on one H200.", "single points in HSE06, with the search for lower states, in our DFT code (168 atoms): 39 s on one H200."]}